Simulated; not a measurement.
{"formula": "Li2NiMn2O6", "space_group": "Cmce", "property": "relaxed structure and formation energy", "method": {"name": "r²SCAN+U (U = 2.4 eV on Ni and 1.7 eV on Mn)", "program": "dft", "known_error": "On oxides and halides with a U in our tests, it missed measured formation enthalpies by 0.03 eV per atom and volumes by 1% on average. Its competing phases and elements may have used any of our builds. Put on one zero, their energies agreed within 0.13 meV per atom in nine of ten, but about one magnetic run in fifty ended in another state."}, "notes": ["A learned potential took the relaxation's first steps, and DFT finished it. No distortion of lower symmetry was looked for, except any that an order of spins or orbitals brings, so the crystal may be unstable against one.", "The hull is built from a list of measured and predicted phases of these elements, in the same method. Most of those were relaxed by a learned potential and then loosely by DFT, which in a few left the potential's cell as it was.", "The energies of the metals with a U, and of O₂, F₂ and Cl₂, each have a shift that is fitted to measured formation enthalpies.", "A label such as O1 counts that element's sites, in the structure's order.", "The formation energy is relative to bcc Li, Ni's fitted energy, Mn's fitted energy and O₂'s fitted energy.", "Our list of phases has no other structure of this formula, so none was compared.", "In our tests on oxides, the gap in r²SCAN with a U missed measured ones by 0.5 eV on average, and was about as often too wide as too narrow.", "r²SCAN+U can choose the wrong magnetic order, or give one to a crystal that really has none."], "caution": "Some of these results are doubtful; see the notes after them.", "structure": {"cell": {"a": 8.635, "b": 4.976, "c": 10.087}, "sites": [["Li", "8e", 0.25, 0.0802, 0.25], ["Ni", "4a", 0, 0, 0], ["Mn", "8d", 0.3372, 0, 0], ["O", "8f", 0, 0.1483, 0.5992], ["O", "16g", 0.1812, 0.1778, 0.8951]], "relaxed_in": "r²SCAN+U (U = 2.4 eV on Ni and 1.7 eV on Mn)", "before_relaxation": {"source": "a measured one from the Crystallography Open Database", "space_group": "Cmce", "cell": {"a": 8.605, "b": 4.951, "c": 10.06}, "sites": [["Li", "8e", 0.25, 0.0833, 0.25], ["Ni", "4a", 0, 0, 0], ["Mn", "8d", 0.3333, 0, 0], ["O", "8f", 0, 0.1667, 0.603], ["O", "16g", 0.1667, 0.1667, 0.891]]}}, "values": {"formation_energy_eV_per_atom": -1.879, "energy_above_hull_meV_per_atom": 85, "band_gap_eV": 2.1, "gap_is_direct": false, "least_direct_gap_eV": 2.21, "density_g_per_cm3": 4.27, "volume_Å3_per_atom": 9.85, "magnetic_order": "antiferromagnetic", "kind_of_order_is_decided_in_this_method": false, "net_moment_μB_per_formula_unit": 0.0, "dimensions_of_bonding": 3, "is_polar": false, "nearest_neighbours_Å": {"Mn–O": 1.88, "Li–O": 1.99, "Ni–O": 2.02}, "neighbours": {"Li": "4 O (2 at 1.99 and 2 at 2.04 Å) [LiO₄, with angles of 87, 102, 105 and 146°]", "Ni": "6 O (2 at 2.02 and 4 at 2.09 Å) [NiO₆ octahedron, angles 83 to 97°]", "Mn": "6 O (2 at 1.88 and 4 at 1.93 Å) [MnO₆ octahedron, angles 82 to 95°]", "O1": "2 Mn at 1.88 Å and 1 Ni at 2.02 Å", "O2": "2 Mn at 1.93 Å, 2 Li at 1.99 and 2.04 Å and 1 Ni at 2.09 Å"}, "shortest_distances_of_other_pairs_Å": {"Li–Li": 2.49, "Li–Mn": 2.66, "Mn–Mn": 2.81, "Ni–Mn": 2.86, "Li–Ni": 3.34}, "lowest_mixture_of_other_formulas": [{"formula": "Li2NiMn3O8", "space_group": "P4_332", "share_of_atoms": 0.636, "formation_energy_eV_per_atom": -1.968, "structure_is_from": "the Materials Project"}, {"formula": "Li2MnO3", "space_group": "C2/m", "share_of_atoms": 0.273, "formation_energy_eV_per_atom": -2.198, "structure_is_from": "the Materials Project"}, {"formula": "NiO", "space_group": "Fm-3m", "share_of_atoms": 0.091, "formation_energy_eV_per_atom": -1.234, "structure_is_from": "the Materials Project"}], "energy_above_that_mixture_meV_per_atom": 85}, "measured": ["Measured at an unlisted temperature: a = 8.605 Å, b = 4.951 Å and c = 10.060 Å (Paulsen et al., Chemistry of Materials 12, 2257, 2000; COD 4002259). The relaxed volume is 1.1% larger. In the measured cell, the relaxed fractional coordinates put every atom within 0.15 Å of its measured place. One Ni atom's 6 nearest O in the measured crystal lie at a mean of 1.97 Å, and in the relaxed one the same atoms lie at a mean of 2.06 Å. One Mn atom's 6 nearest O in the measured crystal lie at a mean of 1.97 Å, and in the relaxed one the same atoms lie at a mean of 1.91 Å. Either the calculation or the measurement may be at fault, since published coordinates are often much less sure than the cell.", "Measured: volume 9.74 Å³/atom (diffraction)."], "notes_on_the_results": {"notes": ["Through its 4 O, Li shares edges with 2 Li and 2 Mn, and corners with 4 Ni and 4 Mn. Through its 6 O, Ni shares edges with 6 Mn, and corners with 8 Li. Through its 6 O, Mn shares edges with 2 Li, 3 Ni and 3 Mn, and corners with 4 Li.", "The relaxed crystal is itself among the listed phases, one from the Materials Project, and the Materials Project or the COD lists a sample in its space group.", "The magnetic order is undecided, since the lowest states are too close to rank with confidence.", "The gap depends on the order: in r²SCAN+U and on the same k-points, another state, with a net moment of 4.0 μB per formula unit, has a gap that is 0.07 eV narrower.", "Occupations of the d shells' natural orbitals, out of 1 for each spin, with U = 1.7 eV on Mn and 2.4 eV on Ni: Ni, majority 1.00 × 3, 0.99 × 2 and minority 1.00, 0.99 × 2, 0.17, 0.14; Mn, majority 1.00, 0.99 × 2, 0.51, 0.49 and minority 0.33, 0.32, 0.13, 0.12 × 2.", "The band gap is indirect, from the zone-boundary point k = (0, 0, 0.5) to a point near k = (1, 0.33, 0.33). The least direct gap lies at the zone-boundary point k = (0.5, 0.5, 0.5). Here k is in the reciprocal axes of the conventional cell."]}, "run_times": {"relaxation_and_ground_state": ["The learned potential PET-OMat, first guess at the structure, which DFT may not use (22 atoms): 9 s on 4 vCPUs (Intel Xeon).", "r²SCAN+U single point, 16 runs (22 atoms, 48 k-points): from 10 s (light settings) to 23 s (spin-polarised, light settings) on 4 vCPUs (AMD EPYC), summing to 4.9 min.", "r²SCAN+U single point, 12 runs (spin-polarised): from 9 s to 21 s (both of those: 44 atoms, 24 k-points, light settings) on 16 vCPUs (AMD EPYC), summing to 3.0 min.", "r²SCAN+U relaxation, 3 runs (22 atoms, 48 k-points, spin-polarised): from 13 s (5 steps) to 14 s (6 steps) on 16 vCPUs (AMD EPYC), summing to 40 s.", "r²SCAN+U single point with band energies, 2 runs (22 atoms, 192 k-points, spin-polarised): 27 s (bands at 77 k-points) and 28 s (bands at 45 k-points) on 16 vCPUs (AMD EPYC).", "Together these used 93 vCPU-minutes."]}}